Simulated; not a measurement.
{"material": "amorphous SiO₂/largely crystalline HfO₂ with an oxide layer of 75% Mo and 25% P", "family": "dipole layers between amorphous silica and largely crystalline hafnia", "design": {"dopant": "Mo", "codopant": "P", "share": 25}, "added_cations_1e14_per_cm2": {"Mo": 5.44, "P": 1.81}, "method": "Learned potentials made this structure. NEP89 quenched the two films, and PET-MAD relaxed them, and then, with every mass set to 25 u, melted the middle of the stack at 5000 K, held it at 3200 K for 4.5 ps, cooled it to 1400 K in 9 ps and then to 100 K, and relaxed it. r²SCAN at 500 eV (PAW, Γ point, dipole correction) then relaxed it for up to 12 steps, towards 0.12 eV/Å. Atoms tagged 0 stayed where the potentials put them, and those tagged 2 moved as one body. The undoped stacks' and crystalline oxides' values were calculated beforehand in the DFT code, with the same PAW files. A threshold shift is the vacuum step of a blank, which is the same stack with a layer of HfO₂, less this stack's. In trials with P alone, no chain of bonds joined the silica to the hafnia in 3 of 16 cells. The shift of such a cell is that of two separate faces with the oxide between them, and not of a bonded gate stack.", "check_against_measurements": "This method missed its check: for six elements, differences between mean shifts were 0.32 V off, where 0.25 was allowed and predicting no change gives 0.44. That supports a large change's direction, and not its size. The other quantities are unchecked. No measured shift was compared for Mo. No measured shift was compared for P.", "limits": "There is no silicon channel, gate metal or fixed charge, and the layer was put at the interface by hand. The potentials have no explicit long-range electrostatics. PET-MAD's energies favour large dipoles more than r²SCAN's do, so it probably exaggerates differences between layers. The slab's free faces can set its gap. The melt's height is fixed by an assumed volume for each oxide, which the added thickness mostly repeats.", "note": "This is one small glass. Its step scatters from glass to glass by 0.6 to 1.2 V, depending on the layer, so only the mean of many is a prediction. A state's shares are as the DFT code divides it among the atoms, and another division would give other shares.", "zero_of_the_shifts": "The blank only adds HfO₂ to HfO₂, which should shift nothing, yet its vacuum step lies 0.26 ± 0.05 V from that of the stack with no layer, for an unknown cause. So the zero of these shifts is unsure by about that much, and those from the blank were mostly more negative than the measured ones. This layer's mean shift is negative from the blank and positive from the stack with no layer, so the calculation doesn't show which way it moves a threshold.", "r2SCAN": {"vacuum_step_hafnia_less_silica_eV": -1.056, "slab_gap_eV": 2.419, "highest_filled_state_shares": {"O": 0.95, "Si": 0.0, "Hf": 0.05, "P": 0.0, "Mo": 0.0}, "lowest_empty_state_shares": {"O": 0.38, "Si": 0.0, "Hf": 0.02, "P": 0.0, "Mo": 0.59}, "threshold_shift_V": -0.309, "largest_force_left_eV_per_angstrom": 0.092, "dopants": {"Mo": {"effective_coordination_number": 4.02, "oxygen_bond_angstrom": 1.783, "share_of_its_oxygens_on_Si": 0.16, "share_of_its_oxygens_on_Hf": 0.56}, "P": {"effective_coordination_number": 3.85, "oxygen_bond_angstrom": 1.533, "share_of_its_oxygens_on_Si": 0.62, "share_of_its_oxygens_on_Hf": 0.0}}, "Si_O_Si_bridges": 43, "oxygens_on_one_Si": 10, "O_O_bonds": 0}, "structure_from_the_learned_potentials": {"cell_angstrom": [10.5, 10.5, 31.0], "elements": "O O O O O Si Si O Si Si Si Si O O O O O O Si O O O Si O Si Si O Si Si O O O O O O Si O O O O Si O O O O Si Si Si O O O Si Si Si O O O O O O O Si O O O Si O O Si Si O O Hf O O O Hf Hf O O O O Hf O O Hf O O Hf O Hf O O O Hf O O O O O Hf Hf O O O O O O O Hf O O O O O O O Hf Hf Hf Hf O O O O O Hf O O Hf Hf O O Hf Hf O O Hf Hf O Hf Hf O O O O O O O P Mo O Mo O Mo Mo O O P O O O O O O O O O O Mo O O Mo O O", "tags": "0001110111010010110000111011001110100011000101001010110000100111100011111221121121211121112222111222211222222112111211222111222222121121121112211111111111111111111111111111111", "positions_angstrom": [[0.65, 7.372, 8.761], [7.923, 1.244, 8.99], [8.606, 9.774, 5.977], [2.833, 1.276, 13.372], [2.83, 10.108, 11.138], [7.745, 6.871, 10.129], [7.054, 9.508, 6.42], [6.424, 7.555, 10.726], [7.844, 2.831, 9.355], [5.288, 6.992, 11.698], [3.577, 5.791, 7.352], [2.979, 8.619, 11.73], [9.646, 9.429, 8.284], [1.666, 3.479, 5.425], [9.022, 7.819, 10.288], [0.365, 2.667, 7.523], [10.058, 4.498, 12.425], [1.597, 5.393, 11.014], [6.63, 6.561, 7.155], [2.725, 1.775, 7.046], [2.504, 6.864, 6.753], [7.392, 6.573, 8.6], [2.534, 2.24, 12.133], [1.269, 1.598, 11.325], [8.667, 4.245, 11.683], [6.426, 0.661, 8.727], [5.522, 0.574, 10.064], [7.261, 3.637, 14.363], [10.016, 9.482, 6.716], [9.395, 3.806, 5.652], [8.926, 3.177, 10.494], [8.055, 5.537, 10.96], [0.799, 2.912, 15.331], [0.58, 0.2, 6.533], [0.133, 6.945, 18.348], [1.262, 1.297, 7.536], [8.175, 3.65, 7.965], [7.003, 2.709, 5.726], [6.367, 2.979, 10.181], [4.316, 5.867, 11.019], [0.353, 3.848, 6.376], [1.536, 0.612, 8.965], [5.041, 6.431, 7.444], [3.832, 2.445, 11.136], [3.737, 4.37, 6.606], [1.115, 4.868, 12.46], [5.783, 1.675, 6.035], [3.136, 2.977, 6.041], [4.81, 0.491, 14.702], [4.432, 2.27, 5.308], [9.479, 4.784, 20.12], [7.929, 3.869, 6.379], [2.863, 6.067, 10.283], [1.46, 0.214, 10.504], [6.676, 9.743, 7.992], [6.801, 7.912, 6.25], [5.627, 1.62, 7.67], [6.175, 0.134, 5.593], [2.638, 7.668, 10.456], [0.434, 5.36, 6.993], [0.163, 8.031, 6.3], [10.217, 8.517, 9.485], [0.389, 9.499, 10.595], [4.497, 6.671, 14.908], [4.488, 8.3, 12.191], [0.928, 6.899, 7.206], [2.892, 5.455, 8.783], [7.207, 5.324, 6.268], [5.363, 1.917, 10.978], [3.304, 1.164, 14.899], [2.084, 3.635, 12.782], [9.616, 3.512, 17.721], [10.133, 1.83, 19.579], [1.668, 0.216, 23.679], [10.413, 8.321, 25.689], [8.633, 7.523, 20.272], [2.069, 7.564, 18.355], [3.416, 1.632, 24.163], [5.034, 2.313, 20.424], [10.39, 9.386, 21.676], [6.917, 0.262, 25.634], [2.089, 5.796, 19.453], [10.414, 6.881, 24.166], [3.527, 6.847, 22.054], [3.388, 2.81, 18.393], [8.643, 5.933, 21.469], [5.164, 7.995, 23.876], [3.322, 1.276, 22.007], [2.828, 2.545, 20.388], [3.896, 9.38, 21.472], [5.165, 9.468, 25.264], [8.676, 5.467, 23.68], [3.415, 0.263, 25.635], [8.662, 7.993, 23.878], [1.934, 5.851, 21.483], [5.44, 10.316, 19.276], [7.225, 4.261, 21.46], [6.911, 8.321, 25.692], [5.165, 2.746, 23.872], [6.916, 5.511, 25.635], [5.165, 4.218, 25.263], [1.898, 9.98, 21.599], [0.166, 1.325, 17.616], [10.418, 5.512, 25.639], [3.415, 5.513, 25.637], [3.416, 8.323, 25.69], [8.676, 0.215, 23.68], [1.667, 5.465, 23.68], [10.417, 0.261, 25.637], [0.231, 4.929, 18.646], [9.198, 10.373, 19.631], [8.666, 2.744, 23.877], [9.81, 6.865, 15.129], [6.678, 8.589, 17.235], [1.864, 7.611, 16.008], [1.664, 7.994, 23.879], [1.697, 4.731, 17.023], [10.137, 8.594, 19.723], [3.414, 6.883, 24.164], [6.913, 6.882, 24.166], [1.666, 9.468, 25.265], [1.015, 9.282, 18.11], [6.861, 6.778, 22.122], [6.363, 4.228, 18.876], [5.17, 0.219, 23.679], [10.417, 3.071, 25.687], [8.666, 9.467, 25.265], [6.914, 3.072, 25.688], [1.668, 2.744, 23.875], [1.668, 4.217, 25.264], [8.576, 0.049, 21.604], [3.418, 3.072, 25.689], [7.127, 10.37, 13.914], [5.303, 7.841, 21.588], [6.914, 1.634, 24.164], [0.039, 6.485, 22.038], [6.612, 9.437, 21.56], [8.669, 4.217, 25.264], [5.238, 0.488, 21.48], [6.985, 1.421, 22.02], [0.473, 10.219, 16.457], [10.417, 1.63, 24.163], [5.166, 5.468, 23.678], [9.882, 1.571, 21.664], [4.412, 5.006, 17.076], [3.585, 2.665, 15.525], [1.053, 3.269, 19.607], [7.0, 7.25, 14.929], [8.065, 2.184, 19.581], [6.12, 0.912, 13.932], [6.704, 3.204, 20.162], [8.239, 6.266, 17.328], [9.854, 2.564, 16.119], [5.471, 7.447, 19.61], [8.428, 7.47, 16.176], [3.232, 3.826, 16.949], [9.239, 8.898, 16.845], [6.294, 4.841, 14.882], [5.838, 6.294, 14.479], [7.603, 3.74, 12.797], [2.08, 8.332, 13.058], [1.716, 8.25, 20.291], [9.426, 0.939, 15.541], [1.266, 5.957, 13.644], [6.044, 6.252, 12.926], [2.714, 4.067, 21.546], [2.286, 0.297, 15.771], [1.548, 0.828, 20.202], [5.749, 1.492, 12.507], [1.055, 7.635, 14.48], [3.811, 8.511, 17.69], [6.494, 2.249, 14.696], [5.419, 8.777, 18.401], [0.204, 9.174, 14.565], [8.604, 3.657, 15.234]]}, "structure_after_r2SCAN": {"cell_angstrom": [10.5, 10.5, 31.0], "elements": "O O O O O Si Si O Si Si Si Si O O O O O O Si O O O Si O Si Si O Si Si O O O O O O Si O O O O Si O O O O Si Si Si O O O Si Si Si O O O O O O O Si O O O Si O O Si Si O O Hf O O O Hf Hf O O O O Hf O O Hf O O Hf O Hf O O O Hf O O O O O Hf Hf O O O O O O O Hf O O O O O O O Hf Hf Hf Hf O O O O O Hf O O Hf Hf O O Hf Hf O O Hf Hf O Hf Hf O O O O O O O P Mo O Mo O Mo Mo O O P O O O O O O O O O O Mo O O Mo O O", "tags": "0001110111010010110000111011001110100011000101001010110000100111100011111221121121211121112222111222211222222112111211222111222222121121121112211111111111111111111111111111111", "positions_angstrom": [[0.65, 7.372, 8.761], [7.923, 1.244, 8.99], [8.606, 9.774, 5.977], [3.04, 1.326, 13.397], [2.905, 10.11, 11.113], [7.791, 6.864, 10.123], [7.054, 9.508, 6.42], [6.5, 7.556, 10.763], [7.903, 2.83, 9.355], [5.376, 7.001, 11.751], [3.577, 5.791, 7.352], [3.067, 8.61, 11.682], [9.646, 9.429, 8.284], [1.666, 3.479, 5.425], [9.049, 7.834, 10.285], [0.365, 2.667, 7.523], [10.205, 4.584, 12.367], [1.729, 5.524, 11.085], [6.63, 6.561, 7.155], [2.725, 1.775, 7.046], [2.504, 6.864, 6.753], [7.392, 6.573, 8.6], [2.644, 2.238, 12.142], [1.365, 1.572, 11.371], [8.834, 4.257, 11.622], [6.426, 0.661, 8.727], [5.566, 0.587, 10.088], [7.573, 3.59, 14.328], [10.016, 9.482, 6.716], [9.395, 3.806, 5.652], [9.051, 3.176, 10.433], [8.142, 5.517, 10.914], [1.209, 3.183, 15.306], [0.58, 0.2, 6.533], [0.729, 7.022, 18.44], [1.262, 1.297, 7.536], [8.175, 3.65, 7.965], [7.003, 2.709, 5.726], [6.446, 3.005, 10.186], [4.42, 5.874, 11.037], [0.353, 3.848, 6.376], [1.536, 0.612, 8.965], [5.041, 6.431, 7.444], [3.922, 2.454, 11.128], [3.737, 4.37, 6.606], [1.267, 4.923, 12.503], [5.783, 1.675, 6.035], [3.136, 2.977, 6.041], [5.094, 0.49, 14.654], [4.432, 2.27, 5.308], [10.27, 4.858, 20.238], [7.929, 3.869, 6.379], [2.982, 6.103, 10.274], [1.52, 0.208, 10.51], [6.676, 9.743, 7.992], [6.801, 7.912, 6.25], [5.627, 1.62, 7.67], [6.175, 0.134, 5.593], [2.826, 7.716, 10.339], [0.434, 5.36, 6.993], [0.163, 8.031, 6.3], [10.241, 8.53, 9.486], [0.449, 9.49, 10.59], [4.826, 6.608, 15.129], [4.556, 8.302, 12.22], [0.928, 6.899, 7.206], [2.892, 5.455, 8.783], [7.207, 5.324, 6.268], [5.454, 1.945, 10.985], [3.637, 1.244, 14.883], [2.194, 3.646, 12.742], [10.199, 3.963, 17.55], [10.807, 1.885, 19.744], [2.404, 0.305, 23.747], [11.148, 8.41, 25.757], [9.321, 7.625, 20.403], [2.631, 7.69, 18.296], [4.152, 1.722, 24.23], [5.758, 2.44, 20.515], [11.11, 9.473, 21.776], [7.653, 0.352, 25.701], [2.779, 5.981, 19.481], [11.15, 6.97, 24.233], [4.249, 6.927, 22.099], [4.051, 2.698, 18.39], [9.384, 6.004, 21.556], [5.9, 8.085, 23.943], [4.03, 1.369, 22.054], [3.523, 2.6, 20.401], [4.622, 9.468, 21.568], [5.901, 9.558, 25.332], [9.412, 5.556, 23.747], [4.151, 0.352, 25.703], [9.398, 8.082, 23.945], [2.648, 5.951, 21.514], [6.081, 10.484, 19.34], [8.027, 4.29, 21.656], [7.647, 8.411, 25.76], [5.9, 2.836, 23.94], [7.652, 5.601, 25.702], [5.901, 4.308, 25.33], [2.62, 10.05, 21.665], [0.53, 1.567, 17.669], [11.154, 5.601, 25.707], [4.151, 5.603, 25.705], [4.152, 8.412, 25.757], [9.412, 0.305, 23.747], [2.403, 5.555, 23.748], [11.153, 0.35, 25.705], [0.94, 5.014, 18.688], [9.846, 10.458, 19.752], [9.401, 2.833, 23.945], [10.084, 7.039, 15.144], [7.108, 8.823, 17.119], [2.288, 7.542, 16.008], [2.4, 8.083, 23.946], [2.482, 4.799, 17.134], [10.826, 8.681, 19.826], [4.149, 6.972, 24.232], [7.648, 6.972, 24.233], [2.401, 9.558, 25.332], [1.495, 9.376, 18.107], [7.573, 6.854, 22.18], [7.041, 4.515, 19.16], [5.906, 0.309, 23.746], [11.153, 3.161, 25.754], [9.401, 9.556, 25.332], [7.649, 3.162, 25.756], [2.404, 2.833, 23.943], [2.403, 4.307, 25.332], [9.254, 0.042, 21.723], [4.153, 3.161, 25.756], [7.336, 10.321, 13.694], [6.021, 7.91, 21.628], [7.65, 1.723, 24.231], [0.773, 6.604, 22.107], [7.314, 9.524, 21.617], [9.404, 4.307, 25.331], [5.946, 0.596, 21.553], [7.715, 1.498, 22.068], [0.839, 10.416, 16.529], [11.152, 1.72, 24.23], [5.902, 5.558, 23.746], [10.56, 1.633, 21.768], [5.247, 4.817, 17.137], [4.038, 2.735, 15.456], [1.74, 3.303, 19.574], [7.327, 7.142, 14.983], [8.785, 2.402, 19.586], [6.38, 0.904, 13.85], [7.433, 3.347, 20.303], [8.658, 6.532, 17.465], [10.288, 2.803, 16.112], [6.122, 7.655, 19.6], [8.708, 7.662, 16.243], [3.936, 3.791, 16.99], [9.639, 9.053, 16.832], [6.561, 4.767, 14.807], [6.118, 6.254, 14.548], [7.83, 3.69, 12.751], [2.114, 8.249, 12.931], [2.411, 8.419, 20.279], [9.913, 1.131, 15.554], [1.467, 5.918, 13.758], [6.159, 6.297, 12.983], [3.38, 4.154, 21.513], [2.656, 0.462, 15.861], [2.235, 0.902, 20.28], [5.901, 1.588, 12.51], [1.327, 7.641, 14.562], [4.325, 8.788, 17.772], [6.884, 2.159, 14.669], [5.956, 8.985, 18.421], [0.704, 9.286, 14.735], [8.922, 3.707, 15.181]]}, "run_times": ["melt and quench of 2 cells with the learned potential PET-MAD, 64 runs (175 atoms): 2,249 to 5,786 s each on 4 vCPUs (AMD EPYC, Intel Xeon).", "r²SCAN relaxation, 127 runs (175 atoms): 171 to 1,363 s each on 16 vCPUs (AMD EPYC, Intel Xeon).", "HSE06 single point, 3 runs (175 atoms): 626 to 751 s each on 16 vCPUs (AMD EPYC).", "r²SCAN relaxation (175 atoms): 1,046 s on 16 vCPUs (Intel Xeon)."]}